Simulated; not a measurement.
{"formula": "Mn5(AsO4)3Cl", "space_group": "P6_3/m", "property": "refractive index and optical absorption", "method": {"name": "r²SCAN+U by independent particles, moved to HSE06's gap, without excitons, local fields, phonons or spin–orbit coupling", "program": "dft", "known_error": "We have no test on magnets, and in our tests on 54 other crystals with direct gaps over 1.2 eV, it missed the refractive index measured below the gap by 3% on average."}, "notes": ["In a magnet one shift for all transitions is crude, and those within an ion's own shell, which colour many such crystals, are missing.", "The onsets share the error of HSE06's gap. We have no test on such magnets, and in our tests on 44 magnetic insulators of 3d metals HSE06 missed the measured gap by 0.7 eV on average.", "The remaining notes are on the crystal's structure and ground state.", "In our tests on oxides of divalent Mn or Ni, the gap in r²SCAN with a U was mostly too narrow, by up to 1.8 eV.", "r²SCAN+U can choose the wrong magnetic order, or give one to a crystal that really has none."], "structure": {"cell": {"a": 9.906, "c": 6.234}, "sites": [["Mn", "4f", "1/3", "2/3", 0.0046], ["Mn", "6h", 0.2765, 0.0426, 0.25], ["As", "6h", 0.4074, 0.3843, 0.25], ["O", "6h", 0.1628, 0.6363, 0.25], ["O", "6h", 0.5389, 0.1453, 0.25], ["O", "12i", 0.0786, 0.3398, 0.538], ["Cl", "2a", 0, 0, 0.25]], "relaxed_in": "r²SCAN+U (U = 1.7 eV on Mn)", "starting_structure": "a measured one from the Crystallography Open Database"}, "values": {"refractive_index_at_long_wavelengths": 1.86, "electronic_permittivity": 3.44, "refractive_index_at_589_nm": 1.89, "refractive_index_at_589_nm_by_polarisation": {"across c": 1.89, "along c": 1.87}, "birefringence_at_long_wavelengths": 0.019, "birefringence_at_589_nm": 0.019, "abbe_number": 38, "onset_of_direct_absorption_at_1_per_μm_eV": 4.27, "onset_above_band_gap_eV": 0.78, "onset_of_direct_absorption_at_10_per_μm_eV": 5.59, "direct_absorption_at_589_nm_per_μm": 0, "efficiency_of_an_ideal_solar_cell_0.5_μm_thick_by_direct_absorption_percent": 0.2}, "ground_state": {"method": "r²SCAN+U", "program": "dft", "energy_above_hull_meV_per_atom": 3, "magnetic_order": "antiferromagnetic"}, "notes_on_the_results": {"notes": ["Every transition is moved up by 0.94 eV, which makes the least direct gap 3.49 eV, as in HSE06. That is also its band gap.", "The transition across r²SCAN+U's least direct gap, at Γ, is weak: its Kane energy 2|p|²/m is 0.17 eV, as a mean over polarisations (0.00 across c and 0.52 along c). The first transition at that point whose mean Kane energy is 1 eV or more lies 2.09 eV higher.", "Direct absorption that is under 1 per μm, but can still matter in a thick piece, begins at the least direct gap of 3.49 eV.", "Some polarisation reaches 1 per μm at 3.93 eV, and at 4.44 eV all of them do, a spread of 0.50 eV. By axis, it is first reached at 4.44 eV across c and 3.93 eV along c."]}, "run_times": {"this_property": ["HSE06 single point with band energies (42 atoms, 36 k-points, bands at 3 k-points, spin-polarised): 3.6 min on 32 vCPUs (AMD EPYC).", "r²SCAN+U single point with independent-particle optics (42 atoms, 96 k-points, 366 bands, k·p interpolation between the k-points, spin-polarised): 4.5 min on 16 vCPUs (AMD EPYC).", "r²SCAN+U single point with independent-particle optics (42 atoms, 96 k-points, 1 k-point for the optics, 114 empty bands, spin-polarised): 3.1 min on 16 vCPUs (AMD EPYC).", "Together these used 4.0 vCPU-hours."]}}